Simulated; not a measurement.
{"material": "amorphous Al₀.₆B₀.₄O₁.₀₉N₀.₂₇ on 4H-SiC", "family": "amorphous insulators on GaN and silicon carbide", "design": {"channel": "4H-SiC", "host": "Al", "guest": "B", "share": 0.4, "nitrogen": 0.2}, "what": "one periodic stack of amorphous Al₀.₆B₀.₄O₁.₀₉N₀.₂₇ and 4H-SiC(0001), with two interfaces", "formula": "Al31B21C120H24N16O66Si120", "method": "Quenched from the melt with the learned potential PET-MAD, and partly relaxed in r²SCAN with the channel's inner planes held. The barriers use this stack's line-up, HSE06 edges for the channel, and dielectric-dependent PBE0 edges for the vibrating glass. The channel is two mirrored halves, whose backs are capped with hydrogen and face each other across a gap.", "check_against_measurements": {"summary": "Barriers for holes were compared with 18 photoemission values from three groups, mostly of simple oxides on GaN. A change of insulator within one group's values was 0.63 eV off, against 1.03 eV for predicting no change, but among the metal oxides alone it was hardly better than predicting no change. Barriers for electrons failed the same check (1.6 eV off, no better than no change), and oxynitrides, the interface's own dipole and the other properties are unchecked.", "properties": {"barrier for holes": {"bar": "missed, with an error in a change of 0.63 eV, where 0.5 was allowed and predicting no change gives 1.03", "least_change_taken_as_resolved": "0.65 eV"}}, "failed": {"barrier for electrons": "an error in a change of 1.63 eV, against a bar of 0.50 and 1.60 for predicting no change"}}, "known_limit": "Against 12 measured cases on GaN and SiC, ten of this method's conduction edges were within about 0.8 eV, as often high as low. MgO's was about 3 eV too low, and that of an oxide of Al and Ti 1.5 eV too high. So a change in the barrier for electrons between insulators was no better than predicting none.", "caveats": ["By our own rule, a cell is partly crystallised if its cations' strongest Bragg peak is over half a perfect crystal's. Glassy ones have 0.15 to 0.4 of it, and some lie between.", "The hybrid's gaps of these glasses can miss those of real films by about 2 eV either way. Silica's is 9.9 eV against a measured 8.9 (Afanas'ev and Stesmans, 2000), and MgO's barriers on GaN are 2.3 eV for holes and 0.1 for electrons, against a measured 1.2 and 2.8 (Supardan and colleagues, 2019)."], "against_photoemission": "This very pair wasn't compared. In the check's Al₂O₃ on 4H-SiC, the insulator's conduction edge over the channel's valence edge is 0.82 eV below one group's measured value, and the barrier for holes is 0.71 eV above one group's measured value. Nitrogen moves the valence edge, and this design may miss by another amount.", "quench_ps": 13.8, "partly_crystallised": false, "strongest_bragg_peak_of_the_cations": 0.175, "barriers_ev": {"electrons": 1.811, "holes": 2.066}, "r2scan_gap_at_one_k_point_ev": 2.098, "largest_force_left_ev_angstrom": 0.235, "structure_from_learned_potential": {"lattice_angstrom": [[9.228, 5.328, 0.0], [-9.228, 5.328, 0.0], [0.0, 0.0, 46.781]], "sites_fractional": [["Si", 0.0036, 0.5084, 0.5849], ["Si", 0.1658, 0.8296, 0.5859], ["Si", 0.0034, 0.0032, 0.587], ["Si", 0.1723, 0.3356, 0.587], ["Si", 0.3347, 0.6663, 0.5863], ["Si", 0.3398, 0.1636, 0.5874], ["Si", 0.5075, 0.5027, 0.587], ["Si", 0.668, 0.8388, 0.5846], ["Si", 0.499, 0.0017, 0.5871], ["Si", 0.6691, 0.3348, 0.5864], ["Si", 0.8348, 0.6705, 0.5852], ["Si", 0.8334, 0.1646, 0.5855], ["C", 0.171, 0.6685, 0.5714], ["C", 0.3323, 0.9973, 0.5728], ["C", 0.1726, 0.169, 0.5739], ["C", 0.3377, 0.4999, 0.5732], ["C", 0.5, 0.8356, 0.5728], ["C", 0.5018, 0.3337, 0.5731], ["C", 0.6674, 0.6698, 0.5721], ["C", 0.8369, 0.0015, 0.5716], ["C", 0.6683, 0.1675, 0.5728], ["C", 0.8341, 0.5021, 0.5722], ["C", 0.0028, 0.8365, 0.5728], ["C", 0.0031, 0.3358, 0.5743], ["Si", 0.1677, 0.6673, 0.5316], ["Si", 0.3329, 0.9993, 0.5323], ["Si", 0.1682, 0.1672, 0.5327], ["Si", 0.3341, 0.4995, 0.5324], ["Si", 0.4996, 0.8339, 0.5323], ["Si", 0.4998, 0.3333, 0.5325], ["Si", 0.6664, 0.6669, 0.5319], ["Si", 0.8339, 1.0, 0.5317], ["Si", 0.6668, 0.1666, 0.5323], ["Si", 0.8331, 0.5002, 0.532], ["Si", 0.0005, 0.8342, 0.5322], ["Si", 0.0006, 0.3338, 0.5325], ["C", 0.1667, 0.5, 0.5186], ["C", 0.3333, 0.8333, 0.5186], ["C", 0.1667, 1.0, 0.5186], ["C", 0.3333, 0.3333, 0.5186], ["C", 0.5, 0.6667, 0.5186], ["C", 0.5, 0.1667, 0.5186], ["C", 0.6667, 0.5, 0.5186], ["C", 0.8333, 0.8333, 0.5186], ["C", 0.6667, 1.0, 0.5186], ["C", 0.8333, 0.3333, 0.5186], ["C", 0.0, 0.6667, 0.5186], ["C", 0.0, 0.1667, 0.5186], ["Si", 0.1667, 0.5, 0.4782], ["Si", 0.3333, 0.8333, 0.4782], ["Si", 0.1667, 1.0, 0.4782], ["Si", 0.3333, 0.3333, 0.4782], ["Si", 0.5, 0.6667, 0.4782], ["Si", 0.5, 0.1667, 0.4782], ["Si", 0.6667, 0.5, 0.4782], ["Si", 0.8333, 0.8333, 0.4782], ["Si", 0.6667, 1.0, 0.4782], ["Si", 0.8333, 0.3333, 0.4782], ["Si", 0.0, 0.6667, 0.4782], ["Si", 0.0, 0.1667, 0.4782], ["C", 0.1667, 0.6667, 0.4647], ["C", 0.3333, 0.0, 0.4647], ["C", 0.1667, 0.1667, 0.4647], ["C", 0.3333, 0.5, 0.4647], ["C", 0.5, 0.8333, 0.4647], ["C", 0.5, 0.3333, 0.4647], ["C", 0.6667, 0.6667, 0.4647], ["C", 0.8333, 0.0, 0.4647], ["C", 0.6667, 0.1667, 0.4647], ["C", 0.8333, 0.5, 0.4647], ["C", 0.0, 0.8333, 0.4647], ["C", 0.0, 0.3333, 0.4647], ["Si", 0.1667, 0.6667, 0.4243], ["Si", 0.3333, 0.0, 0.4243], ["Si", 0.1667, 0.1667, 0.4243], ["Si", 0.3333, 0.5, 0.4243], ["Si", 0.5, 0.8333, 0.4243], ["Si", 0.5, 0.3333, 0.4243], ["Si", 0.6667, 0.6667, 0.4243], ["Si", 0.8333, 0.0, 0.4243], ["Si", 0.6667, 0.1667, 0.4243], ["Si", 0.8333, 0.5, 0.4243], ["Si", 0.0, 0.8333, 0.4243], ["Si", 0.0, 0.3333, 0.4243], ["C", 1.0, 0.5, 0.411], ["C", 0.1667, 0.8333, 0.411], ["C", 0.0, 0.0, 0.411], ["C", 0.1667, 0.3333, 0.411], ["C", 0.3333, 0.6667, 0.411], ["C", 0.3333, 0.1667, 0.411], ["C", 0.5, 0.5, 0.411], ["C", 0.6667, 0.8333, 0.411], ["C", 0.5, 1.0, 0.411], ["C", 0.6667, 0.3333, 0.411], ["C", 0.8333, 0.6667, 0.411], ["C", 0.8333, 0.1667, 0.411], ["Si", 1.0, 0.5, 0.3705], ["Si", 0.1667, 0.8333, 0.3705], ["Si", 0.0, 0.0, 0.3705], ["Si", 0.1667, 0.3333, 0.3705], ["Si", 0.3333, 0.6667, 0.3705], ["Si", 0.3333, 0.1667, 0.3705], ["Si", 0.5, 0.5, 0.3705], ["Si", 0.6667, 0.8333, 0.3705], ["Si", 0.5, 1.0, 0.3705], ["Si", 0.6667, 0.3333, 0.3705], ["Si", 0.8333, 0.6667, 0.3705], ["Si", 0.8333, 0.1667, 0.3705], ["C", 0.1667, 0.6667, 0.357], ["C", 0.3333, 0.0, 0.357], ["C", 0.1667, 0.1667, 0.357], ["C", 0.3333, 0.5, 0.357], ["C", 0.5, 0.8333, 0.357], ["C", 0.5, 0.3333, 0.357], ["C", 0.6667, 0.6667, 0.357], ["C", 0.8333, 0.0, 0.357], ["C", 0.6667, 0.1667, 0.357], ["C", 0.8333, 0.5, 0.357], ["C", 0.0, 0.8333, 0.357], ["C", 0.0, 0.3333, 0.357], ["H", 0.1667, 0.6667, 0.3342], ["H", 0.3333, 0.0, 0.3342], ["H", 0.1667, 0.1667, 0.3342], ["H", 0.3333, 0.5, 0.3342], ["H", 0.5, 0.8333, 0.3342], ["H", 0.5, 0.3333, 0.3342], ["H", 0.6667, 0.6667, 0.3342], ["H", 0.8333, 0.0, 0.3342], ["H", 0.6667, 0.1667, 0.3342], ["H", 0.8333, 0.5, 0.3342], ["H", 0.0, 0.8333, 0.3342], ["H", 0.0, 0.3333, 0.3342], ["Si", 0.0042, 0.5052, 0.9996], ["Si", 0.1616, 0.8378, 0.0003], ["Si", 0.9937, 0.9989, 0.0009], ["Si", 0.1656, 0.3342, 0.9997], ["Si", 0.3236, 0.6683, 0.9995], ["Si", 0.3269, 0.1652, 0.0006], ["Si", 0.4975, 0.497, 0.9991], ["Si", 0.6455, 0.8227, 0.9981], ["Si", 0.4982, 0.0055, 0.0014], ["Si", 0.6664, 0.3352, 0.0014], ["Si", 0.8274, 0.6648, 0.9988], ["Si", 0.8303, 0.1675, 0.9991], ["C", 0.163, 0.6711, 0.014], ["C", 0.3314, 0.0022, 0.0141], ["C", 0.1621, 0.1665, 0.0143], ["C", 0.3331, 0.5032, 0.0124], ["C", 0.4914, 0.8352, 0.0135], ["C", 0.4966, 0.3318, 0.0132], ["C", 0.6608, 0.665, 0.0123], ["C", 0.8227, 0.9947, 0.0109], ["C", 0.6657, 0.1686, 0.014], ["C", 0.8337, 0.5012, 0.0129], ["C", 0.9928, 0.8314, 0.0135], ["C", 0.9984, 0.3341, 0.0125], ["Si", 0.1662, 0.6677, 0.054], ["Si", 0.3331, 0.0004, 0.0543], ["Si", 0.1662, 0.1667, 0.0542], ["Si", 0.3338, 0.5009, 0.0533], ["Si", 0.4985, 0.8335, 0.0538], ["Si", 0.499, 0.333, 0.054], ["Si", 0.6655, 0.6666, 0.0533], ["Si", 0.8311, 0.9985, 0.053], ["Si", 0.6667, 0.1671, 0.0542], ["Si", 0.8341, 0.5006, 0.0537], ["Si", 0.9985, 0.8324, 0.0538], ["Si", 0.9998, 0.3334, 0.0534], ["C", 0.1667, 0.5, 0.0672], ["C", 0.3333, 0.8333, 0.0672], ["C", 0.1667, 1.0, 0.0672], ["C", 0.3333, 0.3333, 0.0672], ["C", 0.5, 0.6667, 0.0672], ["C", 0.5, 0.1667, 0.0672], ["C", 0.6667, 0.5, 0.0672], ["C", 0.8333, 0.8333, 0.0672], ["C", 0.6667, 1.0, 0.0672], ["C", 0.8333, 0.3333, 0.0672], ["C", 0.0, 0.6667, 0.0672], ["C", 0.0, 0.1667, 0.0672], ["Si", 0.1667, 0.5, 0.1076], ["Si", 0.3333, 0.8333, 0.1076], ["Si", 0.1667, 1.0, 0.1076], ["Si", 0.3333, 0.3333, 0.1076], ["Si", 0.5, 0.6667, 0.1076], ["Si", 0.5, 0.1667, 0.1076], ["Si", 0.6667, 0.5, 0.1076], ["Si", 0.8333, 0.8333, 0.1076], ["Si", 0.6667, 1.0, 0.1076], ["Si", 0.8333, 0.3333, 0.1076], ["Si", 0.0, 0.6667, 0.1076], ["Si", 0.0, 0.1667, 0.1076], ["C", 0.1667, 0.6667, 0.1211], ["C", 0.3333, 0.0, 0.1211], ["C", 0.1667, 0.1667, 0.1211], ["C", 0.3333, 0.5, 0.1211], ["C", 0.5, 0.8333, 0.1211], ["C", 0.5, 0.3333, 0.1211], ["C", 0.6667, 0.6667, 0.1211], ["C", 0.8333, 0.0, 0.1211], ["C", 0.6667, 0.1667, 0.1211], ["C", 0.8333, 0.5, 0.1211], ["C", 0.0, 0.8333, 0.1211], ["C", 0.0, 0.3333, 0.1211], ["Si", 0.1667, 0.6667, 0.1615], ["Si", 0.3333, 0.0, 0.1615], ["Si", 0.1667, 0.1667, 0.1615], ["Si", 0.3333, 0.5, 0.1615], ["Si", 0.5, 0.8333, 0.1615], ["Si", 0.5, 0.3333, 0.1615], ["Si", 0.6667, 0.6667, 0.1615], ["Si", 0.8333, 0.0, 0.1615], ["Si", 0.6667, 0.1667, 0.1615], ["Si", 0.8333, 0.5, 0.1615], ["Si", 0.0, 0.8333, 0.1615], ["Si", 0.0, 0.3333, 0.1615], ["C", 1.0, 0.5, 0.1748], ["C", 0.1667, 0.8333, 0.1748], ["C", 0.0, 0.0, 0.1748], ["C", 0.1667, 0.3333, 0.1748], ["C", 0.3333, 0.6667, 0.1748], ["C", 0.3333, 0.1667, 0.1748], ["C", 0.5, 0.5, 0.1748], ["C", 0.6667, 0.8333, 0.1748], ["C", 0.5, 1.0, 0.1748], ["C", 0.6667, 0.3333, 0.1748], ["C", 0.8333, 0.6667, 0.1748], ["C", 0.8333, 0.1667, 0.1748], ["Si", 1.0, 0.5, 0.2153], ["Si", 0.1667, 0.8333, 0.2153], ["Si", 0.0, 0.0, 0.2153], ["Si", 0.1667, 0.3333, 0.2153], ["Si", 0.3333, 0.6667, 0.2153], ["Si", 0.3333, 0.1667, 0.2153], ["Si", 0.5, 0.5, 0.2153], ["Si", 0.6667, 0.8333, 0.2153], ["Si", 0.5, 1.0, 0.2153], ["Si", 0.6667, 0.3333, 0.2153], ["Si", 0.8333, 0.6667, 0.2153], ["Si", 0.8333, 0.1667, 0.2153], ["C", 0.1667, 0.6667, 0.2288], ["C", 0.3333, 0.0, 0.2288], ["C", 0.1667, 0.1667, 0.2288], ["C", 0.3333, 0.5, 0.2288], ["C", 0.5, 0.8333, 0.2288], ["C", 0.5, 0.3333, 0.2288], ["C", 0.6667, 0.6667, 0.2288], ["C", 0.8333, 0.0, 0.2288], ["C", 0.6667, 0.1667, 0.2288], ["C", 0.8333, 0.5, 0.2288], ["C", 0.0, 0.8333, 0.2288], ["C", 0.0, 0.3333, 0.2288], ["H", 0.1667, 0.6667, 0.2516], ["H", 0.3333, 0.0, 0.2516], ["H", 0.1667, 0.1667, 0.2516], ["H", 0.3333, 0.5, 0.2516], ["H", 0.5, 0.8333, 0.2516], ["H", 0.5, 0.3333, 0.2516], ["H", 0.6667, 0.6667, 0.2516], ["H", 0.8333, 0.0, 0.2516], ["H", 0.6667, 0.1667, 0.2516], ["H", 0.8333, 0.5, 0.2516], ["H", 0.0, 0.8333, 0.2516], ["H", 0.0, 0.3333, 0.2516], ["Al", 0.45, 0.1728, 0.6963], ["B", 0.2167, 0.2456, 0.7974], ["Al", 0.2594, 0.6113, 0.8461], ["O", 0.3352, 0.7537, 0.82], ["N", 0.9399, 0.4114, 0.6706], ["O", 0.7287, 0.1683, 0.6687], ["O", 0.1609, 0.995, 0.7644], ["O", 0.9046, 0.8664, 0.755], ["O", 0.1085, 0.8594, 0.8203], ["O", 0.501, 0.9372, 0.8692], ["N", 0.6274, 0.822, 0.8279], ["N", 0.5216, 0.5173, 0.6255], ["N", 0.1416, 0.5832, 0.706], ["Al", 0.9034, 0.0809, 0.8172], ["Al", 0.6265, 0.761, 0.6983], ["Al", 0.0326, 0.8522, 0.8538], ["B", 0.3753, 0.3124, 0.8924], ["O", 0.3221, 0.9542, 0.9103], ["O", 0.742, 0.7342, 0.6721], ["O", 0.7635, 0.6037, 0.8418], ["B", 0.1043, 0.6724, 0.8929], ["O", 0.6279, 0.9013, 0.6738], ["Al", 0.2845, 0.7901, 0.7862], ["B", 0.4535, 0.7523, 0.949], ["Al", 0.2199, 0.0089, 0.8004], ["O", 0.3349, 0.3749, 0.9123], ["O", 0.8736, 0.2406, 0.828], ["O", 0.8343, 0.5755, 0.7802], ["Al", 0.6831, 0.5377, 0.8085], ["O", 0.4948, 0.8018, 0.7698], ["O", 0.1283, 0.6469, 0.9216], ["O", 0.4542, 0.7259, 0.7196], ["O", 0.9241, 0.4591, 0.808], ["O", 0.6651, 0.3393, 0.6209], ["Al", 0.2351, 0.2607, 0.7409], ["Al", 0.3886, 0.8392, 0.8953], ["B", 0.4148, 0.0679, 0.6381], ["B", 0.8802, 0.2581, 0.6708], ["O", 0.4813, 0.4587, 0.8208], ["O", 0.66, 0.2069, 0.9129], ["O", 0.2318, 0.6948, 0.8771], ["Al", 0.8477, 0.0284, 0.747], ["N", 0.6988, 0.4609, 0.908], ["O", 0.5803, 0.7838, 0.9649], ["O", 0.3648, 0.9804, 0.7895], ["O", 0.7537, 0.4923, 0.6676], ["Al", 0.6778, 0.4924, 0.9452], ["O", 0.9296, 0.6673, 0.7243], ["O", 0.6547, 0.1852, 0.7637], ["O", 0.8043, 0.6421, 0.9646], ["O", 0.3935, 0.5619, 0.6735], ["Al", 0.0035, 0.1667, 0.639], ["B", 0.055, 0.5492, 0.6813], ["O", 0.1474, 0.8047, 0.6213], ["N", 0.5958, 0.319, 0.8113], ["O", 0.3736, 0.2361, 0.7242], ["N", 0.018, 0.6497, 0.6646], ["O", 0.3052, 0.4235, 0.7207], ["O", 0.7394, 0.3457, 0.8686], ["N", 0.2986, 0.1455, 0.9615], ["O", 0.7575, 0.9117, 0.7183], ["O", 0.4894, 0.3408, 0.678], ["B", 0.0639, 0.6739, 0.6344], ["O", 0.0106, 0.5438, 0.6192], ["O", 0.6694, 0.6626, 0.7822], ["N", 0.3141, 0.2011, 0.8106], ["O", 0.4993, 0.4658, 0.9629], ["O", 0.834, 0.1452, 0.6207], ["B", 0.9808, 0.3871, 0.8234], ["B", 0.2858, 0.0435, 0.8921], ["B", 0.7576, 0.8606, 0.8397], ["B", 0.6687, 0.1631, 0.7359], ["O", 0.1839, 0.3377, 0.9655], ["O", 0.5952, 0.0776, 0.8209], ["Al", 0.8011, 0.6351, 0.6942], ["B", 0.4294, 0.4696, 0.8484], ["B", 0.6909, 0.3294, 0.8983], ["O", 0.7886, 0.1455, 0.7288], ["O", 0.0376, 0.5293, 0.965], ["N", 0.1708, 0.8811, 0.9645], ["Al", 0.5862, 0.4007, 0.6454], ["O", 0.5076, 0.034, 0.9645], ["N", 0.8984, 0.9342, 0.8444], ["O", 0.3268, 0.6447, 0.6207], ["O", 0.0762, 0.1768, 0.8055], ["O", 0.3856, 0.5619, 0.8548], ["O", 0.6685, 0.8464, 0.6203], ["Al", 0.7871, 0.6708, 0.7519], ["N", 0.9954, 0.688, 0.8789], ["O", 0.0452, 0.108, 0.7416], ["Al", 0.5367, 0.1412, 0.7911], ["B", 0.423, 0.7729, 0.7442], ["N", 0.6475, 0.5954, 0.7197], ["Al", 0.6505, 0.0109, 0.6428], ["Al", 0.8037, 0.5516, 0.8743], ["O", 0.8134, 0.1695, 0.9647], ["Al", 0.3449, 0.0017, 0.9469], ["N", 0.9536, 0.176, 0.6754], ["Al", 0.3201, 0.3275, 0.9476], ["Al", 0.7032, 0.2545, 0.8353], ["Al", 0.4717, 0.4285, 0.7095], ["Al", 0.771, 0.052, 0.6936], ["O", 0.3606, 0.1486, 0.6224], ["B", 0.9503, 0.5629, 0.7879], ["O", 0.0848, 0.6459, 0.7741], ["O", 0.3737, 0.185, 0.8997], ["O", 0.4711, 0.8001, 0.9223], ["Al", 0.6442, 0.8096, 0.7892], ["O", 0.574, 0.1481, 0.7155], ["O", 0.4276, 0.3664, 0.8661], ["B", 0.8857, 0.5037, 0.6625], ["N", 0.4981, 0.0113, 0.6237], ["B", 0.1584, 0.6189, 0.9485], ["B", 0.4574, 0.3128, 0.8154], ["B", 0.1502, 0.0055, 0.9625], ["Al", 0.0994, 0.6733, 0.7339], ["Al", 0.2993, 0.5659, 0.7035], ["O", 0.0232, 0.0054, 0.966], ["O", 0.3965, 0.06, 0.6668], ["O", 0.8264, 0.6801, 0.6196], ["Al", 0.6956, 0.7086, 0.6359], ["O", 0.1089, 0.4535, 0.8355], ["N", 0.3076, 0.6769, 0.9622], ["Al", 0.3484, 0.5114, 0.638], ["O", 0.2962, 0.7809, 0.7468], ["O", 0.1756, 0.3367, 0.6241], ["O", 0.2623, 0.3352, 0.7745], ["O", 0.0079, 0.0244, 0.6215], ["O", 0.794, 0.9965, 0.784], ["B", 0.0399, 0.9815, 0.7537], ["Al", 0.678, 0.1853, 0.9484], ["O", 0.1778, 0.9919, 0.874], ["O", 0.6677, 0.3349, 0.9653], ["Al", 0.5114, 0.8997, 0.8349]]}, "structure_after_r2scan": {"lattice_angstrom": [[9.228, 5.328, 0.0], [-9.228, 5.328, 0.0], [0.0, 0.0, 46.781]], "sites_fractional": [["Si", 0.0034, 0.5066, 0.5847], ["Si", 0.1659, 0.828, 0.5859], ["Si", 0.004, 0.0021, 0.5868], ["Si", 0.1726, 0.3348, 0.5872], ["Si", 0.3352, 0.6648, 0.5866], ["Si", 0.34, 0.1618, 0.5872], ["Si", 0.5073, 0.5012, 0.587], ["Si", 0.6688, 0.8374, 0.5846], ["Si", 0.4999, 0.0001, 0.5867], ["Si", 0.6698, 0.3335, 0.586], ["Si", 0.8353, 0.6696, 0.5852], ["Si", 0.8341, 0.1636, 0.5855], ["C", 0.1717, 0.6671, 0.5715], ["C", 0.3323, 0.9957, 0.5727], ["C", 0.1732, 0.1683, 0.574], ["C", 0.3379, 0.4989, 0.5733], ["C", 0.5005, 0.8338, 0.5729], ["C", 0.5019, 0.3326, 0.5731], ["C", 0.6678, 0.6686, 0.5721], ["C", 0.837, 0.0004, 0.5716], ["C", 0.6691, 0.1665, 0.5727], ["C", 0.8346, 0.5013, 0.572], ["C", 0.0032, 0.8353, 0.5728], ["C", 0.0034, 0.3349, 0.5743], ["Si", 0.168, 0.6672, 0.5318], ["Si", 0.3328, 0.9989, 0.5323], ["Si", 0.1684, 0.1672, 0.5328], ["Si", 0.3341, 0.4992, 0.5325], ["Si", 0.4996, 0.8334, 0.5323], ["Si", 0.4997, 0.3332, 0.5325], ["Si", 0.6663, 0.6667, 0.5319], ["Si", 0.8338, 0.9997, 0.5318], ["Si", 0.667, 0.1665, 0.5323], ["Si", 0.8332, 0.5001, 0.532], ["Si", 0.0006, 0.8341, 0.5323], ["Si", 0.0006, 0.3335, 0.5326], ["C", 0.1667, 0.5, 0.5186], ["C", 0.3333, 0.8333, 0.5186], ["C", 0.1667, 1.0, 0.5186], ["C", 0.3333, 0.3333, 0.5186], ["C", 0.5, 0.6667, 0.5186], ["C", 0.5, 0.1667, 0.5186], ["C", 0.6667, 0.5, 0.5186], ["C", 0.8333, 0.8333, 0.5186], ["C", 0.6667, 1.0, 0.5186], ["C", 0.8333, 0.3333, 0.5186], ["C", 0.0, 0.6667, 0.5186], ["C", 0.0, 0.1667, 0.5186], ["Si", 0.1667, 0.5, 0.4782], ["Si", 0.3333, 0.8333, 0.4782], ["Si", 0.1667, 1.0, 0.4782], ["Si", 0.3333, 0.3333, 0.4782], ["Si", 0.5, 0.6667, 0.4782], ["Si", 0.5, 0.1667, 0.4782], ["Si", 0.6667, 0.5, 0.4782], ["Si", 0.8333, 0.8333, 0.4782], ["Si", 0.6667, 1.0, 0.4782], ["Si", 0.8333, 0.3333, 0.4782], ["Si", 0.0, 0.6667, 0.4782], ["Si", 0.0, 0.1667, 0.4782], ["C", 0.1667, 0.6667, 0.4647], ["C", 0.3333, 0.0, 0.4647], ["C", 0.1667, 0.1667, 0.4647], ["C", 0.3333, 0.5, 0.4647], ["C", 0.5, 0.8333, 0.4647], ["C", 0.5, 0.3333, 0.4647], ["C", 0.6667, 0.6667, 0.4647], ["C", 0.8333, 0.0, 0.4647], ["C", 0.6667, 0.1667, 0.4647], ["C", 0.8333, 0.5, 0.4647], ["C", 0.0, 0.8333, 0.4647], ["C", 0.0, 0.3333, 0.4647], ["Si", 0.1667, 0.6667, 0.4243], ["Si", 0.3333, 0.0, 0.4243], ["Si", 0.1667, 0.1667, 0.4243], ["Si", 0.3333, 0.5, 0.4243], ["Si", 0.5, 0.8333, 0.4243], ["Si", 0.5, 0.3333, 0.4243], ["Si", 0.6667, 0.6667, 0.4243], ["Si", 0.8333, 0.0, 0.4243], ["Si", 0.6667, 0.1667, 0.4243], ["Si", 0.8333, 0.5, 0.4243], ["Si", 0.0, 0.8333, 0.4243], ["Si", 0.0, 0.3333, 0.4243], ["C", 1.0, 0.5, 0.411], ["C", 0.1667, 0.8333, 0.411], ["C", 0.0, 0.0, 0.411], ["C", 0.1667, 0.3333, 0.411], ["C", 0.3333, 0.6667, 0.411], ["C", 0.3333, 0.1667, 0.411], ["C", 0.5, 0.5, 0.411], ["C", 0.6667, 0.8333, 0.411], ["C", 0.5, 1.0, 0.411], ["C", 0.6667, 0.3333, 0.411], ["C", 0.8333, 0.6667, 0.411], ["C", 0.8333, 0.1667, 0.411], ["Si", 1.0, 0.5, 0.3705], ["Si", 0.1667, 0.8333, 0.3705], ["Si", 0.0, 0.0, 0.3705], ["Si", 0.1667, 0.3333, 0.3705], ["Si", 0.3333, 0.6667, 0.3705], ["Si", 0.3333, 0.1667, 0.3705], ["Si", 0.5, 0.5, 0.3705], ["Si", 0.6667, 0.8333, 0.3705], ["Si", 0.5, 1.0, 0.3705], ["Si", 0.6667, 0.3333, 0.3705], ["Si", 0.8333, 0.6667, 0.3705], ["Si", 0.8333, 0.1667, 0.3705], ["C", 0.1667, 0.6667, 0.357], ["C", 0.3333, 0.0, 0.357], ["C", 0.1667, 0.1667, 0.357], ["C", 0.3333, 0.5, 0.357], ["C", 0.5, 0.8333, 0.357], ["C", 0.5, 0.3333, 0.357], ["C", 0.6667, 0.6667, 0.357], ["C", 0.8333, 0.0, 0.357], ["C", 0.6667, 0.1667, 0.357], ["C", 0.8333, 0.5, 0.357], ["C", 0.0, 0.8333, 0.357], ["C", 0.0, 0.3333, 0.357], ["H", 0.1667, 0.6667, 0.3342], ["H", 0.3333, 0.0, 0.3342], ["H", 0.1667, 0.1667, 0.3342], ["H", 0.3333, 0.5, 0.3342], ["H", 0.5, 0.8333, 0.3342], ["H", 0.5, 0.3333, 0.3342], ["H", 0.6667, 0.6667, 0.3342], ["H", 0.8333, 0.0, 0.3342], ["H", 0.6667, 0.1667, 0.3342], ["H", 0.8333, 0.5, 0.3342], ["H", 0.0, 0.8333, 0.3342], ["H", 0.0, 0.3333, 0.3342], ["Si", 0.0054, 0.5042, 0.9993], ["Si", 0.1625, 0.8364, 0.9996], ["Si", 0.995, 0.9986, 0.0007], ["Si", 0.1666, 0.3334, 0.9996], ["Si", 0.3253, 0.6674, 0.9994], ["Si", 0.3279, 0.164, 0.0005], ["Si", 0.4994, 0.4972, 0.999], ["Si", 0.6478, 0.8222, 0.9985], ["Si", 0.4995, 0.0047, 0.0011], ["Si", 0.6675, 0.3349, 0.0012], ["Si", 0.8288, 0.6644, 0.9988], ["Si", 0.8315, 0.1672, 0.9989], ["C", 0.164, 0.6703, 0.0138], ["C", 0.3322, 0.0009, 0.0138], ["C", 0.163, 0.1659, 0.0142], ["C", 0.3342, 0.5025, 0.0124], ["C", 0.4929, 0.8351, 0.0135], ["C", 0.4976, 0.3313, 0.0131], ["C", 0.6625, 0.6646, 0.0126], ["C", 0.8243, 0.9947, 0.0108], ["C", 0.6665, 0.1683, 0.0138], ["C", 0.835, 0.5006, 0.0128], ["C", 0.9942, 0.831, 0.0133], ["C", 0.9994, 0.3334, 0.0123], ["Si", 0.1663, 0.6678, 0.0538], ["Si", 0.3332, 0.0, 0.0541], ["Si", 0.1663, 0.1667, 0.0541], ["Si", 0.3341, 0.5008, 0.0533], ["Si", 0.4985, 0.8336, 0.0538], ["Si", 0.4991, 0.3326, 0.0539], ["Si", 0.6657, 0.6663, 0.0534], ["Si", 0.8314, 0.9984, 0.0529], ["Si", 0.6668, 0.167, 0.0541], ["Si", 0.8344, 0.5004, 0.0535], ["Si", 0.9987, 0.8321, 0.0536], ["Si", 0.9999, 0.3333, 0.0533], ["C", 0.1667, 0.5, 0.0672], ["C", 0.3333, 0.8333, 0.0672], ["C", 0.1667, 1.0, 0.0672], ["C", 0.3333, 0.3333, 0.0672], ["C", 0.5, 0.6667, 0.0672], ["C", 0.5, 0.1667, 0.0672], ["C", 0.6667, 0.5, 0.0672], ["C", 0.8333, 0.8333, 0.0672], ["C", 0.6667, 1.0, 0.0672], ["C", 0.8333, 0.3333, 0.0672], ["C", 0.0, 0.6667, 0.0672], ["C", 0.0, 0.1667, 0.0672], ["Si", 0.1667, 0.5, 0.1076], ["Si", 0.3333, 0.8333, 0.1076], ["Si", 0.1667, 1.0, 0.1076], ["Si", 0.3333, 0.3333, 0.1076], ["Si", 0.5, 0.6667, 0.1076], ["Si", 0.5, 0.1667, 0.1076], ["Si", 0.6667, 0.5, 0.1076], ["Si", 0.8333, 0.8333, 0.1076], ["Si", 0.6667, 1.0, 0.1076], ["Si", 0.8333, 0.3333, 0.1076], ["Si", 0.0, 0.6667, 0.1076], ["Si", 0.0, 0.1667, 0.1076], ["C", 0.1667, 0.6667, 0.1211], ["C", 0.3333, 0.0, 0.1211], ["C", 0.1667, 0.1667, 0.1211], ["C", 0.3333, 0.5, 0.1211], ["C", 0.5, 0.8333, 0.1211], ["C", 0.5, 0.3333, 0.1211], ["C", 0.6667, 0.6667, 0.1211], ["C", 0.8333, 0.0, 0.1211], ["C", 0.6667, 0.1667, 0.1211], ["C", 0.8333, 0.5, 0.1211], ["C", 0.0, 0.8333, 0.1211], ["C", 0.0, 0.3333, 0.1211], ["Si", 0.1667, 0.6667, 0.1615], ["Si", 0.3333, 0.0, 0.1615], ["Si", 0.1667, 0.1667, 0.1615], ["Si", 0.3333, 0.5, 0.1615], ["Si", 0.5, 0.8333, 0.1615], ["Si", 0.5, 0.3333, 0.1615], ["Si", 0.6667, 0.6667, 0.1615], ["Si", 0.8333, 0.0, 0.1615], ["Si", 0.6667, 0.1667, 0.1615], ["Si", 0.8333, 0.5, 0.1615], ["Si", 0.0, 0.8333, 0.1615], ["Si", 0.0, 0.3333, 0.1615], ["C", 1.0, 0.5, 0.1748], ["C", 0.1667, 0.8333, 0.1748], ["C", 0.0, 0.0, 0.1748], ["C", 0.1667, 0.3333, 0.1748], ["C", 0.3333, 0.6667, 0.1748], ["C", 0.3333, 0.1667, 0.1748], ["C", 0.5, 0.5, 0.1748], ["C", 0.6667, 0.8333, 0.1748], ["C", 0.5, 1.0, 0.1748], ["C", 0.6667, 0.3333, 0.1748], ["C", 0.8333, 0.6667, 0.1748], ["C", 0.8333, 0.1667, 0.1748], ["Si", 1.0, 0.5, 0.2153], ["Si", 0.1667, 0.8333, 0.2153], ["Si", 0.0, 0.0, 0.2153], ["Si", 0.1667, 0.3333, 0.2153], ["Si", 0.3333, 0.6667, 0.2153], ["Si", 0.3333, 0.1667, 0.2153], ["Si", 0.5, 0.5, 0.2153], ["Si", 0.6667, 0.8333, 0.2153], ["Si", 0.5, 1.0, 0.2153], ["Si", 0.6667, 0.3333, 0.2153], ["Si", 0.8333, 0.6667, 0.2153], ["Si", 0.8333, 0.1667, 0.2153], ["C", 0.1667, 0.6667, 0.2288], ["C", 0.3333, 0.0, 0.2288], ["C", 0.1667, 0.1667, 0.2288], ["C", 0.3333, 0.5, 0.2288], ["C", 0.5, 0.8333, 0.2288], ["C", 0.5, 0.3333, 0.2288], ["C", 0.6667, 0.6667, 0.2288], ["C", 0.8333, 0.0, 0.2288], ["C", 0.6667, 0.1667, 0.2288], ["C", 0.8333, 0.5, 0.2288], ["C", 0.0, 0.8333, 0.2288], ["C", 0.0, 0.3333, 0.2288], ["H", 0.1667, 0.6667, 0.2516], ["H", 0.3333, 0.0, 0.2516], ["H", 0.1667, 0.1667, 0.2516], ["H", 0.3333, 0.5, 0.2516], ["H", 0.5, 0.8333, 0.2516], ["H", 0.5, 0.3333, 0.2516], ["H", 0.6667, 0.6667, 0.2516], ["H", 0.8333, 0.0, 0.2516], ["H", 0.6667, 0.1667, 0.2516], ["H", 0.8333, 0.5, 0.2516], ["H", 0.0, 0.8333, 0.2516], ["H", 0.0, 0.3333, 0.2516], ["Al", 0.4543, 0.167, 0.6955], ["B", 0.2211, 0.2374, 0.7954], ["Al", 0.2784, 0.6068, 0.8459], ["O", 0.3787, 0.7594, 0.8227], ["N", 0.9418, 0.4046, 0.6703], ["O", 0.727, 0.16, 0.669], ["O", 0.1559, 0.9684, 0.7628], ["O", 0.8997, 0.8383, 0.7535], ["O", 0.159, 0.83, 0.8139], ["O", 0.5321, 0.9349, 0.871], ["N", 0.683, 0.8408, 0.8288], ["N", 0.5219, 0.5153, 0.6256], ["N", 0.1404, 0.5766, 0.706], ["Al", 0.9194, 0.0666, 0.817], ["Al", 0.6132, 0.7457, 0.6985], ["Al", 0.0732, 0.8333, 0.8486], ["B", 0.3663, 0.2915, 0.8928], ["O", 0.3394, 0.9443, 0.91], ["O", 0.7339, 0.7198, 0.6729], ["O", 0.7585, 0.6015, 0.8425], ["B", 0.1187, 0.663, 0.8915], ["O", 0.6206, 0.8907, 0.6739], ["Al", 0.2964, 0.8002, 0.7943], ["B", 0.4581, 0.7443, 0.9491], ["Al", 0.2383, 0.0042, 0.7961], ["O", 0.3379, 0.3648, 0.9124], ["O", 0.9008, 0.2226, 0.8334], ["O", 0.8085, 0.5352, 0.7822], ["Al", 0.6745, 0.522, 0.8098], ["O", 0.5246, 0.8123, 0.7704], ["O", 0.1326, 0.637, 0.9206], ["O", 0.4435, 0.7125, 0.7235], ["O", 0.8893, 0.4077, 0.8122], ["O", 0.6656, 0.3363, 0.6204], ["Al", 0.2281, 0.242, 0.7382], ["Al", 0.4082, 0.8314, 0.895], ["B", 0.4156, 0.0632, 0.6376], ["B", 0.8785, 0.2506, 0.671], ["O", 0.4751, 0.4394, 0.8215], ["O", 0.6635, 0.2081, 0.9127], ["O", 0.2499, 0.6886, 0.877], ["Al", 0.8485, 0.0186, 0.7457], ["N", 0.7108, 0.4645, 0.9078], ["O", 0.5836, 0.7794, 0.9655], ["O", 0.3916, 0.9888, 0.7868], ["O", 0.7532, 0.4825, 0.6674], ["Al", 0.6827, 0.494, 0.945], ["O", 0.9081, 0.6282, 0.7255], ["O", 0.6792, 0.2054, 0.7632], ["O", 0.8069, 0.6428, 0.9645], ["O", 0.406, 0.5694, 0.6754], ["Al", 0.0053, 0.164, 0.6389], ["B", 0.0549, 0.5438, 0.6813], ["O", 0.1482, 0.8024, 0.6212], ["N", 0.5922, 0.3033, 0.813], ["O", 0.3676, 0.2208, 0.7221], ["N", 0.0179, 0.6433, 0.6644], ["O", 0.2908, 0.4028, 0.7178], ["O", 0.7523, 0.3484, 0.8686], ["N", 0.3009, 0.1451, 0.9615], ["O", 0.753, 0.8987, 0.7177], ["O", 0.4883, 0.3338, 0.6768], ["B", 0.0644, 0.6713, 0.6344], ["O", 0.0098, 0.5416, 0.619], ["O", 0.669, 0.6493, 0.7835], ["N", 0.3095, 0.1852, 0.8097], ["O", 0.5021, 0.4662, 0.9628], ["O", 0.8353, 0.1433, 0.6207], ["B", 0.9881, 0.366, 0.8251], ["B", 0.3047, 0.0253, 0.8897], ["B", 0.8036, 0.8376, 0.8374], ["B", 0.6791, 0.1661, 0.7357], ["O", 0.1864, 0.3374, 0.9654], ["O", 0.624, 0.0792, 0.8206], ["Al", 0.7879, 0.6165, 0.6951], ["B", 0.427, 0.4484, 0.8491], ["B", 0.7018, 0.3327, 0.898], ["O", 0.7906, 0.1363, 0.7282], ["O", 0.0411, 0.5276, 0.9647], ["N", 0.1735, 0.8812, 0.9636], ["Al", 0.5869, 0.3967, 0.6447], ["O", 0.5097, 0.0332, 0.9641], ["N", 0.9493, 0.9122, 0.8379], ["O", 0.33, 0.6435, 0.6211], ["O", 0.0831, 0.187, 0.8032], ["O", 0.3942, 0.5481, 0.8565], ["O", 0.6696, 0.8436, 0.6205], ["Al", 0.7741, 0.6417, 0.7521], ["N", 0.0128, 0.6766, 0.8755], ["O", 0.0422, 0.0835, 0.7401], ["Al", 0.5613, 0.141, 0.791], ["B", 0.4196, 0.7523, 0.7502], ["N", 0.6347, 0.5777, 0.7202], ["Al", 0.6476, 0.0024, 0.6427], ["Al", 0.8149, 0.5529, 0.8738], ["O", 0.8153, 0.1695, 0.9645], ["Al", 0.3481, 0.0025, 0.9461], ["N", 0.9504, 0.1671, 0.6751], ["Al", 0.3231, 0.327, 0.9481], ["Al", 0.7257, 0.2615, 0.8345], ["Al", 0.4622, 0.4159, 0.708], ["Al", 0.7679, 0.0393, 0.693], ["O", 0.3626, 0.1458, 0.6222], ["B", 0.9088, 0.4943, 0.7872], ["O", 0.0251, 0.5376, 0.7707], ["O", 0.3535, 0.1601, 0.9011], ["O", 0.4785, 0.7776, 0.9216], ["Al", 0.6651, 0.809, 0.7893], ["O", 0.5809, 0.1508, 0.716], ["O", 0.4135, 0.3362, 0.8658], ["B", 0.8865, 0.4967, 0.6621], ["N", 0.4983, 0.0069, 0.6233], ["B", 0.1629, 0.6151, 0.9481], ["B", 0.453, 0.2924, 0.8158], ["B", 0.1513, 0.0041, 0.962], ["Al", 0.0694, 0.6186, 0.7368], ["Al", 0.2978, 0.56, 0.705], ["O", 0.0247, 0.0043, 0.9658], ["O", 0.3965, 0.0532, 0.6664], ["O", 0.826, 0.6786, 0.6196], ["Al", 0.6954, 0.705, 0.6363], ["O", 0.1221, 0.4665, 0.8312], ["N", 0.3115, 0.6764, 0.9621], ["Al", 0.3533, 0.5145, 0.6393], ["O", 0.2815, 0.7298, 0.7582], ["O", 0.1772, 0.3365, 0.6243], ["O", 0.2727, 0.319, 0.7715], ["O", 0.0091, 0.0225, 0.6212], ["O", 0.8137, 0.9927, 0.7831], ["B", 0.0336, 0.9541, 0.7521], ["Al", 0.6803, 0.1855, 0.9483], ["O", 0.2296, 0.97, 0.8664], ["O", 0.6696, 0.3348, 0.965], ["Al", 0.5567, 0.906, 0.8369]]}, "definitions": "The barrier for holes is the channel's valence edge less the insulator's, and that for electrons is the insulator's conduction edge less the channel's. By our own rule, the glass's valence edge passes over one filled level for every 20 anions, which in oxides usually puts it 0.2 to 0.7 eV under the highest, and with nitrogen can put it further. Its conduction edge passes over up to as many empty levels that are spread over fewer than ten atoms.", "run_times": ["r²SCAN and HSE06 on the channel's crystal (8 atoms): 8 s on 16 vCPUs (Intel Xeon).", "melt, quench and vibrations of the glass with PET-MAD, 6 runs (130 atoms): 1,960 to 3,435 s each on 4 vCPUs (AMD EPYC).", "r²SCAN relaxation of the glass in the DFT code, 6 runs (130 atoms): 309 to 910 s each on 16 vCPUs (Intel Xeon).", "levels of the glass in the DFT code, once with HSE06 and twice with dielectric-dependent PBE0, 6 runs (130 atoms): 255 to 357 s each on 16 vCPUs (Intel Xeon).", "melt and quench of the insulator on the channel with PET-MAD, 10 runs (302 atoms): 657 to 2,088 s each on 16 vCPUs (AMD EPYC, Intel Xeon).", "r²SCAN relaxation of the stack in the DFT code, 10 runs (398 atoms): 173 to 529 s each on 16 vCPUs (Intel Xeon)."]}